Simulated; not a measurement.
{"formula": "RuSi", "space_group": "P2_13", "property": "a dopant's or impurity's charge states, levels and formation energy", "of": {"defect": "interstitial Pd"}, "series": ["Guests between the atoms in RuSi (P2_13)", "Pd between the atoms in different crystals"], "results": {"r²SCAN": {"method": {"name": "r²SCAN supercell at one k-point, searched from several starting structures in PBEsol, corrected for its size, and set against HSE06's band edges, with the energies of the states that are stable or nearly so from a larger supercell of 160 atoms at four k-points", "program": "VASP 6.6.1 for the supercells and the alignment of the band edges, and our DFT code for the host's permittivities, gap in HSE06 and competing phases, with our own scripts for the search, the relaxations and the size correction", "known_error": "As it's run here, against 10 measured levels of interstitials (all in Si or Ge), this method was 0.08 eV off on average, or 7% of the gap (18% at worst), where guessing mid-gap is 27% off. Any that it didn't find in the gap (2) count as at its edge. That passed our mark. As it's run here, against 33 measured levels of 4d and 5d metals on a site (21 in Si or Ge), this method was 0.18 eV off on average, or 14% of the gap (35% at worst), and mostly too high, where guessing mid-gap is 26% off. Any that it didn't find in the gap (5) count as at its edge. That passed our mark. For impurities of all sorts it missed our pass mark in Ge, since it lacked over a fifth of the levels and it often mistook the change from one guest to another: 29 levels were 24% of the gap off on average, and mostly too high. The tests of the method as it's run here weren't blind: the calculation, and our rules for which values count, were refined after results on those cases had been seen, though nothing was fitted to them. Formation energies were checked only for 8 interstitial 3d metals in Si, and were 0.43 eV (16%) from measured ones on average, and mostly too low.", "formation_energies": "They are VASP's, all lowered by 0.15 eV, which is our DFT code's difference from it on single points at a charge of 0, each with its own elements. That is because VASP's PAW files here are lighter."}, "values": {"host_band_gap_in_HSE06_eV": 0.74, "stable_charges": [0, -1], "further_charges_may_be_stable": true, "transition_levels": [{"charges": "0/-1", "above_valence_band_eV": 0.48, "below_conduction_band_eV": 0.26}], "formation_energy_with_fermi_level_at_valence_band_top_eV": {"+4": 5.83, "+3": 5.62, "+2": 5.5, "+1": 5.44, "0": 5.43, "-1": 5.92, "-2": 6.79}, "formation_energy_with_fermi_level_in_mid_gap_eV": 5.43, "growth_for_these_energies": {"favours_the_defect": "most", "chemical_potentials_from_elements_at_0_K_eV": {"Pd": -0.37}, "in_equilibrium_with": ["elemental Ru", "solid Pd₃Si from the Materials Project"]}, "unpaired_electrons": {"0": 0, "-1": 1}, "capture_of_a_carrier": {"check_of_the_relaxation_energy": {"method": "r²SCAN in VASP, on its own structures, corrected for each cell's size", "in_the_first_supercell_at_one_k_point_eV": 0.03, "in_160_atoms_with_four_k_points_eV": 0.04, "doubt": "With the atoms held in the first supercell, that method's carrier may be mixed with its band, so that value isn't settled."}, "charge_before": -1, "captures": "hole", "zero_phonon_line_eV": 0.48, "relaxation_energy_eV": null, "mean_phonon_energy_meV": null, "huang_rhys_factor": null, "classical_barrier_to_nonradiative_capture_eV": null, "emission_peak_if_radiative_eV": null, "emission_width_at_300_K_eV": null}}, "bader_charges": {"method": "Bader's partition of r²SCAN's density in our DFT code, on VASP's structures and spins, in units of e. They are usually much smaller than formal charges.", "by_the_cell's_charge": {"0": {"guest": -1.72, "nearest_neighbours": [{"element": "Ru", "count": 1, "mean_charge": -1.08, "in_the_perfect_crystal": -0.77}, {"element": "Si", "count": 3, "mean_charge": 1.18, "in_the_perfect_crystal": 0.77}]}, "−1": {"guest": -1.73, "nearest_neighbours": [{"element": "Ru", "count": 1, "mean_charge": -1.11, "in_the_perfect_crystal": -0.77}, {"element": "Si", "count": 3, "mean_charge": 1.15, "in_the_perfect_crystal": 0.77}]}}}, "second_code": {"method": "Our DFT code repeated the stable states in r²SCAN as single points on VASP's structures and spins, with its own PAW files and its own energies of the elements. It then searched each for a lower electronic state, with the spin free and the atoms held. The structures, the band edges, any change in a larger supercell and any hydrogen-like estimate are taken from the first calculation, so those aren't checked.", "levels_above_valence_band": {"(0/−1)": {"VASP_eV": 0.48, "dft_eV": 0.47, "difference_as_percent_of_the_gap": -2.4}}, "formation_energy_from_the_elements_in_mid_gap": {"VASP_eV": 5.22, "dft_eV": 5.06, "difference_as_percent": -3.0}, "search_by_charge": {"0": "It found no state more than 0.05 eV lower.", "−1": "It found no state more than 0.05 eV lower."}}}, "HSE06": {"method": {"name": "HSE06 supercell at one k-point, with the atoms relaxed from where r²SCAN left them after a search in PBEsol, and corrected for its size, with r²SCAN's changes of energy in a larger supercell of 160 atoms at four k-points", "program": "Our DFT code, after the semilocal runs in VASP 6.6.1, with our own scripts for the search, the relaxations and the size correction", "known_error": "As it's run here, against 9 measured levels of interstitials (all in Si or Ge), this method was 0.13 eV off on average, or 12% of the gap (28% at worst), where guessing mid-gap is 26% off. Any that it didn't find in the gap (2) count as at its edge. That missed our pass mark, since it lacked over a fifth of the levels. It gave no value for 1 more. As it's run here, against 33 measured levels of 4d and 5d metals on a site (21 in Si or Ge), this method was 0.12 eV off on average, or 10% of the gap (32% at worst), and mostly too high, where guessing mid-gap is 26% off. Any that it didn't find in the gap (6) count as at its edge. That passed our mark. For impurities of all sorts it missed our pass mark in Ge, since it lacked over a fifth of the levels and it often mistook the change from one guest to another: 30 levels were 24% of the gap off on average, and mostly too high. The tests of the method as it's run here weren't blind: the calculation, and our rules for which values count, were refined after results on those cases had been seen, though nothing was fitted to them."}, "values": {"host_band_gap_eV": 0.74, "stable_charges": [0, -1], "further_charges_may_be_stable": true, "transition_levels": [{"charges": "0/-1", "above_valence_band_eV": 0.38, "below_conduction_band_eV": 0.36}], "capture_of_a_carrier": {"check_of_the_relaxation_energy": {"method": "r²SCAN in VASP, on its own structures, corrected for each cell's size", "in_the_first_supercell_at_one_k_point_eV": 0.03, "in_160_atoms_with_four_k_points_eV": 0.04, "doubt": "With the atoms held in the first supercell, that method's carrier may be mixed with its band, so that value isn't settled."}, "charge_before": -1, "captures": "hole", "zero_phonon_line_eV": 0.38, "relaxation_energy_eV": 0.09, "mean_phonon_energy_meV": null, "huang_rhys_factor": null, "classical_barrier_to_nonradiative_capture_eV": null, "emission_peak_if_radiative_eV": 0.29, "emission_width_at_300_K_eV": 0.16}}}, "DD-RSH-CAM": {"method": {"name": "DD-RSH-CAM supercell at one k-point, with the atoms relaxed from where r²SCAN left them after a search in PBEsol, and corrected for its size, with r²SCAN's changes of energy in a larger supercell of 160 atoms at four k-points", "program": "Our DFT code, after the semilocal runs in VASP 6.6.1, with our own scripts for the search, the relaxations and the size correction", "known_error": "As it's run here, against 9 measured levels of interstitials (all in Si or Ge), this method was 0.23 eV off on average, or 20% of the gap (54% at worst), and mostly too high, where guessing mid-gap is 26% off. Any that it didn't find in the gap (2) count as at its edge. That missed our pass mark, since it lacked over a fifth of the levels. It gave no value for 1 more. As it's run here, against 31 measured levels of 4d and 5d metals on a site (21 in Si or Ge), this method was 0.17 eV off on average, or 13% of the gap (32% at worst), and mostly too high, where guessing mid-gap is 25% off. Any that it didn't find in the gap (6) count as at its edge. That passed our mark. It gave no value for 2 more. For impurities of all sorts it missed our pass mark in Ge, since it lacked over a fifth of the levels and it often mistook the change from one guest to another: 30 levels were 23% of the gap off on average, and mostly too high. The tests of the method as it's run here weren't blind: the calculation, and our rules for which values count, were refined after results on those cases had been seen, though nothing was fitted to them."}, "values": {"host_band_gap_eV": 0.47, "stable_charges": [0, -1], "further_charges_may_be_stable": true, "transition_levels": [{"charges": "0/-1", "above_valence_band_eV": 0.2, "below_conduction_band_eV": 0.26}], "capture_of_a_carrier": {"check_of_the_relaxation_energy": {"method": "r²SCAN in VASP, on its own structures, corrected for each cell's size", "in_the_first_supercell_at_one_k_point_eV": 0.04, "in_160_atoms_with_four_k_points_eV": 0.05}, "charge_before": 0, "captures": "electron", "zero_phonon_line_eV": 0.26, "relaxation_energy_eV": null, "mean_phonon_energy_meV": null, "huang_rhys_factor": null, "classical_barrier_to_nonradiative_capture_eV": null, "emission_peak_if_radiative_eV": null, "emission_width_at_300_K_eV": null}}}}, "agreement": "The functionals r²SCAN, HSE06 and DD-RSH-CAM agree that this defect can turn negative (an acceptor level), and that it is stable at a charge of 0 and −1. A level counts here however deep it is, and needn't dope the crystal. Further charges may be stable in each. The one level that can be compared is (0/−1): r²SCAN, HSE06 and DD-RSH-CAM put it 65%, 51% and 43% of the way up their gaps, and differ by 22% of the gap. These results aren't independent: the hybrids start from r²SCAN's structures and spins, or from each other's, and try no other charge, and r²SCAN takes HSE06's band edges.", "formation_energy_from_the_elements_in_mid_gap": {"about": "The guest comes from its element at 0 K, and any atom that it replaces returns to its own, so no compound limits their chemical potentials. The Fermi level is in the middle of HSE06's gap, and each method has its own lowest charge there. The elements have r²SCAN's structures and magnetic orders in each method, but for weak moments and moves worth under 0.05 eV, and any change that r²SCAN found in a larger supercell is added in each. Unless it's noted otherwise, the r²SCAN and rev-vdW-DF2 values are VASP's, shifted by our DFT code's difference from it on single points in r²SCAN. The HSE06 value comes from the same code and supercells as its levels, with no dispersion forces. The rev-vdW-DF2 value comes from single points in VASP on r²SCAN's structures and spins, at each charge within 0.5 eV of the lowest in r²SCAN. HSE06's and rev-vdW-DF2's formation energies haven't been checked against measurements. HSE06's value rests on elemental Pd, and a hybrid is poorly suited to a metal with partly filled d bands.", "r²SCAN": {"program": "VASP, shifted towards our DFT code", "charge": 0, "energy_eV": 5.06}, "HSE06": {"program": "our DFT code", "charge": 0, "energy_eV": 4.97, "by_charge_with_fermi_level_at_valence_band_top_eV": {"0": 4.97, "−1": 5.35}}, "rev-vdW-DF2": {"program": "VASP, shifted towards our DFT code", "charge": 0, "energy_eV": 5.03}, "agreement": {"on_the_sign": "they agree", "spread_eV": 0.09, "spread_as_percent_of_the_mean_size": 2}}, "explaining_quantities": {"about": "These are for the first supercell, and the charges that came out stable, except those whose energy is only an estimate. Each functional relaxes from the last one's structure, and stops once it's predicted to gain under 8 meV more (16 in r²SCAN, after its first step), so distances may be a few hundredths of an Å off its own minimum, or still the last one's. One k-point can split bonds that should be equal, by as much as 6% for a soft centre in a narrow gap, and so a splitting of that size doesn't show a real distortion. A guest's move off its site may be false too. Orbitals are Kohn–Sham ones at the supercell's one k-point, which misses the band edges, and count from that functional's own valence-band top with no correction for the cell's charge, so they aren't transition levels. The nearest atoms needn't all be bonded.", "host_band_edges_on_r²SCAN's_structure_with_the_mean_potentials_aligned": {"r²SCAN": {"valence_band_top_eV": 0.0, "conduction_band_bottom_eV": 0.29}, "HSE06": {"valence_band_top_eV": -0.31, "conduction_band_bottom_eV": 0.43}}, "host_static_permittivity_in_r²SCAN_principal_values": [49.6, 49.6, 49.6], "r²SCAN": {"moments_and_shares": "within VASP's atomic spheres", "by_charge": {"0": {"nearest_atoms_Å": {"Si": [2.14, 2.14, 2.14], "Ru": [2.42, 2.62, 2.64, 2.65]}, "largest_move_of_a_host_atom_Å": 0.5, "the_cell's_moment_μB": 0, "highest_filled_orbital": {"eV": 0.0, "percent_on_the_guest": 3}, "lowest_empty_orbital": {"eV": 0.15, "percent_on_the_guest": 1}}, "-1": {"nearest_atoms_Å": {"Si": [2.14, 2.14, 2.14], "Ru": [2.43, 2.63, 2.64, 2.65]}, "largest_move_of_a_host_atom_Å": 0.51, "the_cell's_moment_μB": 1, "moment_on_the_guest_μB": -0.01, "highest_filled_orbital": {"eV": 0.07, "percent_on_the_guest": 1}, "lowest_empty_orbital": {"eV": 0.21, "percent_on_the_guest": 1}}}}, "HSE06": {"moments_and_shares": "Hirshfeld's and Voronoi's, in our DFT code", "by_charge": {"+2": {"is_settled": false, "nearest_atoms_Å": {"Si": [2.14, 2.14, 2.15], "Ru": [2.45, 2.58, 2.61, 2.65]}, "largest_move_of_a_host_atom_Å": 0.64, "the_cell's_moment_μB": 0, "highest_filled_orbital": {"eV": -0.13, "percent_on_the_guest": 3}, "lowest_empty_orbital": {"eV": 0.32, "percent_on_the_guest": 5}}, "+1": {"is_settled": false, "nearest_atoms_Å": {"Si": [2.13, 2.14, 2.15], "Ru": [2.44, 2.6, 2.61, 2.66]}, "largest_move_of_a_host_atom_Å": 0.62, "the_cell's_moment_μB": 1, "moment_on_the_guest_μB": 0.07, "highest_filled_orbital": {"eV": -0.06, "percent_on_the_guest": 3}, "lowest_empty_orbital": {"eV": 0.35, "percent_on_the_guest": 6}}, "0": {"nearest_atoms_Å": {"Si": [2.13, 2.13, 2.13], "Ru": [2.43, 2.63, 2.64, 2.64]}, "largest_move_of_a_host_atom_Å": 0.48, "the_cell's_moment_μB": 0, "highest_filled_orbital": {"eV": -0.06, "percent_on_the_guest": 3}, "lowest_empty_orbital": {"eV": 0.59, "percent_on_the_guest": 0}}, "-1": {"nearest_atoms_Å": {"Si": [2.13, 2.13, 2.14], "Ru": [2.45, 2.63, 2.65, 2.65]}, "largest_move_of_a_host_atom_Å": 0.49, "the_cell's_moment_μB": 1, "moment_on_the_guest_μB": -0.01, "highest_filled_orbital": {"eV": 0.01, "percent_on_the_guest": 0}, "lowest_empty_orbital": {"eV": 0.68, "percent_on_the_guest": 1}}, "-2": {"is_settled": false, "nearest_atoms_Å": {"Si": [2.13, 2.13, 2.14], "Ru": [2.48, 2.62, 2.63, 2.65]}, "largest_move_of_a_host_atom_Å": 0.49, "the_cell's_moment_μB": 0, "highest_filled_orbital": {"eV": 0.07, "percent_on_the_guest": 0}, "lowest_empty_orbital": {"eV": 0.75, "percent_on_the_guest": 0}}}}, "DD-RSH-CAM": {"moments_and_shares": "Hirshfeld's and Voronoi's, in our DFT code", "by_charge": {"+1": {"is_settled": false, "nearest_atoms_Å": {"Si": [2.14, 2.14, 2.15], "Ru": [2.44, 2.61, 2.62, 2.66]}, "largest_move_of_a_host_atom_Å": 0.62, "the_cell's_moment_μB": 1, "moment_on_the_guest_μB": 0.04, "highest_filled_orbital": {"eV": -0.05, "percent_on_the_guest": 2}, "lowest_empty_orbital": {"eV": 0.18, "percent_on_the_guest": 4}}, "0": {"nearest_atoms_Å": {"Si": [2.13, 2.14, 2.14], "Ru": [2.43, 2.64, 2.65, 2.65]}, "largest_move_of_a_host_atom_Å": 0.49, "the_cell's_moment_μB": 0, "highest_filled_orbital": {"eV": -0.05, "percent_on_the_guest": 2}, "lowest_empty_orbital": {"eV": 0.31, "percent_on_the_guest": 0}}, "-1": {"nearest_atoms_Å": {"Si": [2.14, 2.14, 2.14], "Ru": [2.44, 2.64, 2.66, 2.66]}, "largest_move_of_a_host_atom_Å": 0.5, "the_cell's_moment_μB": 1, "moment_on_the_guest_μB": -0.01, "highest_filled_orbital": {"eV": -0.03, "percent_on_the_guest": 2}, "lowest_empty_orbital": {"eV": 0.39, "percent_on_the_guest": 1}}, "-2": {"is_settled": false, "nearest_atoms_Å": {"Si": [2.14, 2.14, 2.14], "Ru": [2.45, 2.62, 2.64, 2.65]}, "largest_move_of_a_host_atom_Å": 0.49, "the_cell's_moment_μB": 0, "highest_filled_orbital": {"eV": 0.08, "percent_on_the_guest": 0}, "lowest_empty_orbital": {"eV": 0.43, "percent_on_the_guest": 1}}}}}, "structure": {"host": {"relaxed_in": "r²SCAN", "relaxed_by": "our DFT code", "cell": {"a": 4.705}, "sites": [["Ru", "4a", 0.1206, 0.1206, 0.1206], ["Si", "4a", 0.4124, 0.4124, 0.4124]], "starting_structure": "a calculated one from the Materials Project"}, "defect_in_r²SCAN": {"supercell_vectors_Å": [[0.0, -4.705, -9.41], [-9.41, 0.0, 4.705], [-4.705, 9.41, 0.0]], "the_16_nearest_atoms_from_the_guest_by_charge_Å": {"0": [["Si", 1.33, 1.67, -0.11], ["Si", -1.69, -0.13, -1.31], ["Si", 0.16, -1.35, 1.66], ["Ru", 1.39, -1.42, -1.38], ["Ru", -1.17, 2.35, -0.07], ["Ru", 0.13, 1.16, 2.37], ["Ru", -2.37, -0.13, 1.18], ["Ru", 0.17, 1.16, -2.5], ["Ru", 2.51, -0.21, 1.17], ["Ru", -1.16, -2.52, -0.18], ["Si", 0.27, -1.08, -3.44], ["Si", 3.45, -0.3, -1.05], ["Si", 1.07, -3.48, -0.28], ["Si", -2.12, 2.08, 2.14], ["Si", -3.64, 1.31, -0.21], ["Si", 0.22, 3.64, 1.34]], "-1": [["Si", 1.33, 1.67, -0.11], ["Si", -1.69, -0.14, -1.31], ["Si", 0.16, -1.35, 1.66], ["Ru", 1.4, -1.43, -1.38], ["Ru", -1.17, 2.35, -0.08], ["Ru", 0.15, 1.17, 2.37], ["Ru", -2.37, -0.14, 1.17], ["Ru", 0.19, 1.15, -2.51], ["Ru", 2.51, -0.21, 1.17], ["Ru", -1.15, -2.53, -0.19], ["Si", 0.28, -1.08, -3.45], ["Si", 3.46, -0.3, -1.05], ["Si", -2.11, 2.07, 2.13], ["Si", 1.08, -3.48, -0.28], ["Si", -3.63, 1.31, -0.21], ["Si", 0.24, 3.63, 1.33]]}}}, "notes": {"on all the methods": ["Charges from +4 to −2 were calculated, in a supercell of 72 atoms whose images lie 10.5 Å apart. There, at one mean-value k-point, away from Γ, VASP relaxed 209 defect structures with PBEsol, and then, with r²SCAN, the best at each charge that the defect held. A relaxation stops, often at its first step in the second functional, once it is predicted to gain under 4 meV more in the first or 8 meV in the second (16 after its first step), and that gain is counted. One that runs out of steps may have up to 50 meV left. The size correction (after Kumagai and Oba) uses a static permittivity of 50. Across a direct gap of only 0.43 eV that permittivity may be too large, and so the correction too small. Of the structures in PBEsol, 168 began from random places, at charges of +4, +3, +2, +1, 0, −1 and −2, and 88 of these came to no usable end. An earlier best structure at each such charge was also relaxed further in PBEsol, towards a tolerance of 0.2 meV. Where PBEsol left other forms near the best there, the lowest few were relaxed in r²SCAN too. That stage found no clearly lower state that is counted.", "Only its likeliest places and some random ones were calculated, so a lower one may have been missed.", "A guest that takes a host atom's site, and leaves that atom between the others, can count as this defect too, but the search often misses such forms. The values aren't compared with those of the two as separate defects, which may cost less.", "Only the nearest neighbours are listed, so longer bonds may be left out.", "Every value leaves out spin–orbit coupling, which in r²SCAN narrows the host's gap by 0.07 eV (25%).", "The host was relaxed with its symmetry kept. On a coarser k-mesh that both codes took, VASP's gap with the supercell's PAW files differs from our DFT code's in HSE06 by −0.002 eV (−0.3%), and in DD-RSH-CAM by −0.002 eV (−0.4%).", "DD-RSH-CAM's share of exact exchange comes from the electronic permittivity in r²SCAN, and wasn't made self-consistent. Fitted to the screening in the random-phase approximation on r²SCAN's bands, its inverse range is 1.54 Å⁻¹.", "The search can still miss a lower structure. In 91 settled defects of a random sample, twelve further random starting structures at each charge that they held lowered the least energy at some Fermi level by over 0.1 eV in 11, in r²SCAN's first supercell. The median of those falls was 0.4 eV (17% of the gap), and the largest 1.9 eV. Counting unstable charges too, 27 of 424 states fell by over 0.1 eV. This record's search had one more round than was tested there, and how often that still misses a structure wasn't measured.", "To scale any error here, 0.1 eV is 13% of this crystal's gap in HSE06. The tests and other runs of ours that the methods' notes cite mostly used earlier builds of the programs."], "on r²SCAN": ["Aligned by the mean electrostatic potential, HSE06's valence-band top lies 0.31 eV below r²SCAN's, and its conduction-band bottom 0.14 eV above r²SCAN's, whose gap is 0.29 eV with the supercell's settings. Unless it is said below, a deep level stays put while those edges move, so its depth changes by that edge's shift.", "With r²SCAN, VASP also relaxed the states that are stable or nearly so in a larger supercell, of 160 atoms whose images lie 14.1 Å apart, and corrected them likewise. That changed their energies by −0.09 eV at +3, −0.06 eV at +2, −0.07 eV at +1, −0.08 eV at 0, −0.04 eV at −1 and −0.04 eV at −2. In that cell they and the perfect crystal were last relaxed with four k-points in place of one, which by itself changed their energies by up to 0.01 eV, except that a state with a trapped or a widely spread carrier kept one, and takes that change from a state without it. The results include those changes, while the structures and the relaxation that follows a capture are the first cell's. Any other charge takes the change of the nearest one that was repeated. Counting from the valence-band top, the first cell alone gave (0/−1) at 0.44 eV.", "No positive state was found to be stable in the gap (though the crossing (+1/0) lies only 0.01 eV inside the valence band).", "At a charge of 0, it has 3 Si at 2.14 Å and 1 Ru at 2.42 Å. At a charge of −1, with one unpaired electron and 53% of the atoms' spin on five Ru, it has 3 Si at 2.14 Å and 1 Ru at 2.43 Å.", "From its element at 0 K, whatever else that would form, it costs 0.37 eV less.", "At a charge of −1 the defect can capture a hole from the valence-band top, which frees 0.48 eV. The atoms then move, by 0.6 amu^½ Å in mass-weighted distance. Any error in HSE06's gap passes into these energies. With the atoms held, the captured hole's level lies near its band as the supercell's own run has that, which needn't be at the edge from which these energies count. So it may be mixed with that band's states, which would weaken the forces, and the relaxation energy, the phonons' energy, the Huang–Rhys factor, the barrier and any emission aren't settled. This isn't the light of a transition within Pd's own d or f shells, which wasn't calculated. In our tests of an earlier version of this method in GaN, emission peaks were 0.15 to 0.9 eV too low, or 4 to 26% of its gap.", "Where Pd has a partly filled d or f shell, its levels are less sure, since r²SCAN misplaces such a shell. At a charge of +1 the defect misses being stable only because an empty level with a wide orbital is taken to move with the valence-band top. If that level is really the defect's own, the defect may turn positive in the gap after all.", "At a charge of +4, +3, +2, +1 and −2, where it isn't stable, the last carriers may be the band's own, which only so small a cell holds near the defect.", "The chemical potentials rest on energies at 0 K in r²SCAN, by our DFT code, of the elements, the host and any competing phases, each relaxed within its symmetry and searched for lower magnetic states in small cells. Those phases were picked from lists of known and predicted crystals by earlier calculations and learned potentials' estimates, so one may have been missed. Unmeasured cells that seem to be only the host with a little of the guest weren't counted."], "on HSE06": ["Our DFT code then relaxed the perfect cell and nine of the defect's structures in HSE06, on the same lattice. The perfect cell's atoms moved by up to 0.02 Å, which gained 0.09 eV, and the defect's structures were given the same moves beforehand. The valence-band top and the gap of 0.74 eV are HSE06's by our DFT code for the crystal's own cell, whose atoms were relaxed likewise, but on a k-mesh and with its symmetry kept. That hardly changed the gap.", "A charge of +1, +2 or −2 isn't counted, since its last carriers may belong to the host, and stay near the defect only in so small a cell. But it may be a real state of the defect.", "At each structure's end our DFT code searched for a lower electronic state, with the net spin free. The atoms were held in that search, so it can miss a state that is lower only once they have moved. At a charge of +4 that search, which begins afresh, ended 0.03 eV higher, so it says little of the state that counts.", "With r²SCAN, VASP also relaxed the states that are stable or nearly so in a larger supercell, of 160 atoms whose images lie 14.1 Å apart, and corrected them likewise. That changed their energies by −0.09 eV at +3, −0.06 eV at +2, −0.07 eV at +1, −0.08 eV at 0, −0.04 eV at −1 and −0.04 eV at −2. In that cell they and the perfect crystal were last relaxed with four k-points in place of one, which by itself changed their energies by up to 0.01 eV, except that a state with a trapped or a widely spread carrier kept one, and takes that change from a state without it. HSE06 wasn't run in that cell, and its energies at those charges are given the same changes. Any other charge takes the change of the nearest one that was repeated.", "As the Fermi level rises through the gap, the defect's charge seems to go from +2 to +1, then 0, then −1, then −2. (+2/+1) isn't settled, and came out 0.04 eV above the valence-band top and 0.70 eV below the conduction-band bottom. (+1/0) isn't settled, and came out 0.07 eV above the valence-band top and 0.67 eV below the conduction-band bottom. (0/−1) lies 0.38 eV above the valence-band top and 0.36 eV below the conduction-band bottom. (−1/−2) isn't settled, and came out 0.51 eV above the valence-band top and 0.23 eV below the conduction-band bottom.", "Counting from the valence-band top, the study from r²SCAN's energies, in the same gap, has (0/−1) at 0.48 eV.", "At a charge of +2, it has 3 Si at 2.14 Å and 3 Ru at 2.45 to 2.61 Å. At a charge of +1, with one unpaired electron and 45% of the atoms' spin on four Ru and one Pd, it has 3 Si at 2.14 Å and 2 Ru at 2.44 to 2.60 Å. At a charge of 0, it has 3 Si at 2.13 Å and 1 Ru at 2.43 Å. At a charge of −1, with one unpaired electron and 57% of the atoms' spin on three Ru, it has 3 Si at 2.13 Å and 1 Ru at 2.45 Å. At a charge of −2, it has 3 Si at 2.14 Å and 1 Ru at 2.48 Å.", "The defect's own relaxation in HSE06 gained 0.10 eV at +4, 0.08 eV at +3, 0.07 eV at +2, 0.08 eV at +1, 0.08 eV at 0, 0.05 eV at −1 and 0.11 eV at −2.", "At a charge of −1 the defect can capture a hole from the valence-band top, which frees 0.38 eV. The atoms then move, by 1.1 amu^½ Å in mass-weighted distance, and give 0.09 eV to phonons, so the emission peaks at 0.29 eV. They relax too little within the cell for the phonons' energy to be told from noise, but by a classical estimate the band is 0.16 eV wide at half its height at 300 K. As it came, that energy is 32 meV, for a Huang–Rhys factor of 2.7, which is only for information. The two states' parabolas cross 0.25 eV up, which is the classical barrier to capture without light. Any error in HSE06's gap passes into these energies. This isn't the light of a transition within Pd's own d or f shells, which wasn't calculated. With so little relaxation the barrier can't be told from noise either. This hybrid's light, as it's calculated here, wasn't checked against measurement.", "Where Pd has a partly filled d or f shell, its levels are less sure, since its starting structures and spins come from semilocal functionals, and a hybrid too can misplace such a shell. That near the valence-band top, and at so high a charge, (+2/+1) may not lie in the gap at all, given the error of the correction for the cell's size. That near the conduction-band bottom, and at so high a charge, (−1/−2) may not lie in the gap at all, given the error of the correction for the cell's size."], "on DD-RSH-CAM": ["Our DFT code then relaxed the perfect cell and nine of the defect's structures in DD-RSH-CAM, on the same lattice. The perfect cell's atoms moved by up to 0.01 Å, which gained 0.03 eV, and the defect's structures were given the same moves beforehand. The valence-band top and the gap of 0.47 eV are DD-RSH-CAM's by our DFT code for the crystal's own cell, whose atoms were relaxed likewise, but on a k-mesh and with its symmetry kept. That hardly changed the gap. DD-RSH-CAM's share of exact exchange falls from 100% at short range to 3% at long range, which is the inverse of the crystal's electronic permittivity, and is half way between at 0.3 Å. Where a band edge is made of d levels whose shell isn't full, DD-RSH-CAM's gap can be far too wide: by 1 to 3 eV in the monoxides from MnO to NiO (Liu et al., 2020, J. Phys.: Condens. Matter 32, 015502). In our tests it is 0.7 eV too wide in TiO₂, whose shell is empty, and in LiCoO₂, whose cobalt has no moment, it is 6.5 eV where HSE06 gives 4.2.", "A carrier is widely spread in the hybrid. In so small a cell such a hole's exchange with itself and the size correction tend to make its level too deep, and it may really be shallow. The levels beside a charge of +1 aren't settled.", "A charge of +1 or −2 isn't counted, since its last carriers are probably the band's own, which only so small a cell holds near the defect.", "At each structure's end our DFT code searched for a lower electronic state, with the net spin free. The atoms were held in that search, so it can miss a state that is lower only once they have moved. For the states that count it found none more than 0.03 eV lower.", "With r²SCAN, VASP also relaxed the states that are stable or nearly so in a larger supercell, of 160 atoms whose images lie 14.1 Å apart, and corrected them likewise. That changed their energies by −0.09 eV at +3, −0.06 eV at +2, −0.07 eV at +1, −0.08 eV at 0, −0.04 eV at −1 and −0.04 eV at −2. In that cell they and the perfect crystal were last relaxed with four k-points in place of one, which by itself changed their energies by up to 0.01 eV, except that a state with a trapped or a widely spread carrier kept one, and takes that change from a state without it. DD-RSH-CAM wasn't run in that cell, and its energies at those charges are given the same changes. Any other charge takes the change of the nearest one that was repeated.", "As the Fermi level rises through the gap, the defect's charge seems to go from +1 to 0, then −1, then −2. (+1/0) isn't settled, and came out 0.01 eV above the valence-band top and 0.46 eV below the conduction-band bottom. (0/−1) lies 0.20 eV above the valence-band top and 0.26 eV below the conduction-band bottom. (−1/−2) isn't settled, and came out 0.34 eV above the valence-band top and 0.13 eV below the conduction-band bottom.", "Counting from the valence-band top, the study from r²SCAN's energies, in HSE06's gap of 0.7 eV, has (0/−1) at 0.48 eV. That puts (0/−1) 0.26 eV below HSE06's conduction-band bottom.", "At a charge of +1, with one unpaired electron and 38% of the atoms' spin on five Ru, it has 3 Si at 2.14 Å and 1 Ru at 2.44 Å. At a charge of 0, it has 3 Si at 2.14 Å and 1 Ru at 2.43 Å. At a charge of −1, with one unpaired electron and 52% of the atoms' spin on three Ru, it has 3 Si at 2.14 Å and 1 Ru at 2.44 Å. At a charge of −2, it has 3 Si at 2.14 Å and 1 Ru at 2.45 Å.", "The defect's own relaxation in DD-RSH-CAM gained 0.04 eV at +4, 0.04 eV at +3, 0.04 eV at +2, 0.05 eV at +1, 0.04 eV at 0, 0.03 eV at −1 and 0.04 eV at −2. At a charge of +1 a carrier has a wide orbital, which in so small a cell gains up to 0.06 eV too much by exchange with itself, so it may be bound that much less.", "At a charge of 0 the defect can capture an electron from the conduction-band bottom, which frees 0.26 eV. The atoms then move, by 1.0 amu^½ Å in mass-weighted distance. Any error in DD-RSH-CAM's gap passes into these energies. With the atoms held, the captured electron's level lies near its band as the supercell's own run has that, which needn't be at the edge from which these energies count. So it may be mixed with that band's states, which would weaken the forces, and the relaxation energy, the phonons' energy, the Huang–Rhys factor, the barrier and any emission aren't settled. This isn't the light of a transition within Pd's own d or f shells, which wasn't calculated. This hybrid's light, as it's calculated here, wasn't checked against measurement.", "Where Pd has a partly filled d or f shell, its levels are less sure, since its starting structures and spins come from semilocal functionals, and a hybrid too can misplace such a shell. That near the conduction-band bottom, and at so high a charge, (−1/−2) may not lie in the gap at all, given the error of the correction for the cell's size."]}, "run_times": ["HSE06 single point, with a search for lower states, in our DFT code, 2 runs (72 to 73 atoms): 300 to 328 s each on 8 vCPUs (AMD EPYC, Intel Xeon).", "HSE06 relaxation, with a search for lower states, in our DFT code, 10 runs (72 to 73 atoms): 187 to 3,352 s each on 8 vCPUs (AMD EPYC, Intel Xeon).", "HSE06 band edges of the host in our DFT code (8 atoms): 9 s on 16 vCPUs (AMD EPYC).", "HSE06 relaxation of the host's own cell in our DFT code (8 atoms): 15 s on 8 vCPUs (AMD EPYC).", "HSE06 band edges of the host in our DFT code (8 atoms): 16 s on 8 vCPUs (Intel Xeon).", "DD-RSH-CAM single point, with a search for lower states, in our DFT code, 2 runs (72 to 73 atoms): 441 to 618 s each on 8 vCPUs (AMD EPYC).", "DD-RSH-CAM relaxation, with a search for lower states, in our DFT code, 10 runs (72 to 73 atoms): 166 to 3,753 s each on 8 vCPUs (AMD EPYC, Intel Xeon).", "DD-RSH-CAM band edges of the host in our DFT code (8 atoms): 11 s on 16 vCPUs (AMD EPYC).", "DD-RSH-CAM relaxation of the host's own cell in our DFT code (8 atoms): 20 s on 8 vCPUs (AMD EPYC).", "DD-RSH-CAM band edges of the host in our DFT code (8 atoms): 23 s on 8 vCPUs (AMD EPYC).", "HSE06 single point of a reference in our DFT code (1 atoms): 12 s on 8 vCPUs (AMD EPYC).", "r²SCAN single point, with a search for lower states, in our DFT code, 3 runs (72 to 73 atoms): 274 to 452 s each on 8 vCPUs (Intel Xeon).", "r²SCAN single point of a reference in our DFT code (1 atoms): 8 s on 8 vCPUs (Intel Xeon)."]}